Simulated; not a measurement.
{"formula": "ZnIn2SnAs4", "space_group": "I-42m", "property": "surface energy and band edges", "of": {"face": "(1 0 1)", "terminations": ["half a plane of Zn, with As at 0.64 Å beneath it as cut", "half a plane of Zn, with As at 0.64 Å beneath it as cut"]}, "method": {"name": "r²SCAN+rVV10 on a slab, with HSE06 for the band edges that are marked so", "program": "dft", "known_error": "In our tests on ten faces, ionisation energies were on average 0.4 eV off in HSE06 and 0.8 in r²SCAN, and up to 1.1 and 1.7 too low (MgO), and seven faces' affinities 0.3 and 0.4 eV off on average, and up to 0.9 and 1.2; the surface energy is untested."}, "notes": ["The band edges are the crystal's own, and leave out the face's states in the gap, which either side may hold.", "The cut leaves half of one plane on each side, and a face that ends in a whole plane can have very different values.", "The cut breaks 5.0 In–As (2.62 Å) and 5.0 Zn–As (2.47 Å) bonds per nm², for the two new faces together.", "The slab's two sides end in the same planes, but their atoms may lie differently, so its energy and stress are their means, and any pair of numbers has one for each.", "The slab is bare and stoichiometric. A learned potential (PET-OMat) chose its cut and starting positions, from which r²SCAN+rVV10 relaxed it, with its middle held. A reconstruction may have been missed.", "The remaining notes are on the crystal's structure and ground state.", "The ground state's two gaps alone don't show whether spin–orbit coupling has inverted the bands.", "With spin–orbit coupling a gap in r²SCAN+rVV10 is usually too narrow, unless the bands are inverted, so it needn't be nearer the real one than the gap without."], "caution": "Some of these results are doubtful; see the notes after them.", "structure": {"cell": {"a": 5.955, "c": 11.964}, "sites": [["Zn", "2a", 0, 0, 0], ["In", "4d", 0, 0.5, 0.25], ["Sn", "2b", 0, 0, 0.5], ["As", "8i", 0.2389, 0.2389, 0.1193]], "relaxed_in": "r²SCAN+rVV10", "starting_structure": "a calculated one from the Materials Project", "slab": {"atoms": 64, "thickness_A": 21.3, "surface_cell": {"a": 7.32, "b": 11.16, "gamma": 102.8}}}, "values": {"mean_surface_energy_J_per_m2": 0.9, "ionisation_energy_eV": [5.0, 4.91], "electron_affinity_eV": [4.79, 4.7], "ionisation_energy_hse06_eV": [5.13, 5.06], "electron_affinity_hse06_eV": [4.57, 4.5], "filled_surface_states_above_valence_top_eV": 0.4, "mean_tensile_surface_stress_averaged_over_directions_N_per_m": 0.2, "outer_atoms_move_out_from_slab_middle_A": [{"Zn": -0.97}, {"Zn": -0.91}]}, "ground_state": {"method": "r²SCAN+rVV10", "program": "dft", "energy_above_hull_meV_per_atom": 6, "magnetic_order": "none"}, "notes_on_the_results": {"notes": ["Relaxing moves Zn atoms by up to 1.1 Å, so the values are of a face that has rearranged, and may no longer end as it was cut.", "The whole of the slab's own gap lies at least 0.2 eV above the crystal's gap. In a thick crystal, charge would pass between the face and the inside and bend the bands, so the ionisation energy and the affinity may be too high by about as much.", "The values leave out spin–orbit coupling, which takes the crystal's gap from 0.21 to 0.11 eV, and can move both band edges. If it inverts the bands, the real face may have states that cross the gap.", "Another cut of this face gives 0.89 J/m².", "The remaining notes are on the crystal's structure and ground state.", "In r²SCAN+rVV10, a gap as narrow as this crystal's is often half the real one, or less."]}, "run_times": {"this_property": ["The learned potential PET-OMat, first guess at the structure, which DFT may not use (8 atoms): 11 s on 4 vCPUs (Intel Xeon).", "The learned potential PET-OMat, screening and relaxations of candidate slabs, 3 runs (at most 128 atoms): from 54 s (1 face) to 3.4 min (13 faces) on 16 vCPUs (Intel Xeon), summing to 5.2 min.", "r²SCAN+rVV10 single point, 24 runs: from 15 s (16 atoms, 96 k-points) to 4.8 min (64 atoms, 40 k-points, cell with vacuum) on 16 vCPUs (AMD EPYC), summing to 28 min.", "r²SCAN+rVV10 single point, 6 runs: from 13 s (8 atoms, 128 k-points) to 50 s (16 atoms, 105 k-points) on 4 vCPUs (AMD EPYC), summing to 2.8 min.", "r²SCAN+rVV10 relaxation in a fixed cell, 8 runs (cell with vacuum): from 21 s (24 atoms, 16 k-points, 4 steps) to 2.8 min (64 atoms, 8 k-points, 7 steps) on 16 vCPUs (AMD EPYC), summing to 10 min.", "r²SCAN+rVV10 single point with band energies, 4 runs (cell with vacuum): from 45 s (32 atoms, 25 k-points, bands at 28 k-points) to 3.6 min (64 atoms, 15 k-points, bands at 18 k-points) on 16 vCPUs (AMD EPYC), summing to 8.8 min.", "r²SCAN+rVV10 single point with band energies, 2 runs (8 atoms, bands at 1 k-point): 8 s (75 k-points) and 10 s (5×5×5 k-mesh) on 4 vCPUs (AMD EPYC).", "HSE06 single point (8 atoms, 75 k-points): 17 s on 16 vCPUs (AMD EPYC).", "HSE06 single point with band energies (8 atoms, 75 k-points, bands at 3 k-points): 46 s on 16 vCPUs (AMD EPYC).", "HSE06 single point, 2 runs (24 atoms, 9 k-points, cell with vacuum): 5.0 to 12 min each on 16 vCPUs (AMD EPYC).", "HSE06 single point, 2 runs (48 atoms, 6 k-points, cell with vacuum): 31 to 45 min each on 32 vCPUs (AMD EPYC).", "Together these used 59 vCPU-hours.", "These runs were for 6 cuts of its faces together."]}}